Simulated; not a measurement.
{"formula": "YCu2Ge", "space_group": "Cmcm", "property": "optical response and colour of a metal", "method": {"name": "r²SCAN", "program": "dft", "known_error": "In our tests on 21 metals, its reflectance near 633 nm missed the measured one by 4 percentage points in the median, but by 19 to 28 in copper, TiN and AuAl₂, and in an earlier test by 38 in VN."}, "notes": ["The spectrum is that of independent particles, without local fields or spin–orbit coupling. The free electrons' damping isn't calculated, but taken as 0.1 eV. The transitions between bands are smeared by 0.1 eV, and their lifetimes, which would smooth peaks and dips, are left out.", "A reflectance is a flat surface's at normal incidence, and the colour is that of its mirror reflection in daylight. They and ε are means over polarisations. The film is free-standing and has that mean ε, and the sunlight is AM1.5G. The sphere is far smaller than the wavelength, and a value for a range is a mean over photon energy.", "r²SCAN puts the filled d bands of Cu too high, so any transitions from them begin too low, in a true metal by some tenths of an eV.", "The lowest plasmon is taken as the first energy at which ε₁ rises through zero with an ε₂ under 2, or under 5 if that zero is sharp. The strongest peak of energy loss can lie far higher. Over 8 eV ε₁ often grazes zero, so the plasmon can be many eV wide, and another zero could have counted. Its energy hasn't been tested against measurement."], "structure": {"cell": {"a": 4.114, "b": 10.073, "c": 6.471}, "sites": [["Y", "4c", 0, 0.0819, 0.25], ["Cu", "8f", 0, 0.3761, 0.0606], ["Ge", "4c", 0, 0.792, 0.25]], "relaxed_in": "r²SCAN", "starting_structure": "a calculated one from the Alexandria database"}, "values": {"unscreened_plasma_energy_of_free_electrons_eV": 4.17, "least_unscreened_plasma_energy_over_polarisations_eV": 3.38, "polarisation_of_plasmon_and_onset": "along a", "lowest_plasmon_eV": 15.12, "interband_onset_eV": null, "reflectance_percent": {"450 nm": 50, "550 nm": 51, "633 nm": 51, "650 nm": 51}, "permittivity_at_633_nm": {"ε1": 5.9, "ε2": 21}, "interband_ε2": {"0.5 eV": 36, "0.75 eV": 25, "1 eV": 15, "1.25 eV": 13, "1.5 eV": 14, "2 eV": 20, "3 eV": 14, "5 eV": 7.7}, "colour_CIELAB": {"L*": 77, "a*": -1, "b*": 1, "C*": 1}, "sunlight_absorbed_by_an_opaque_piece_percent": 47, "daylight_through_a_10_nm_film_percent": 23, "width_of_hyperbolic_range_eV": 0.0, "absorption_of_a_small_sphere_in_water_um2_per_um3": {"400 to 700 nm": 14, "700 to 1350 nm": 6.9}, "mean_interband_ε2_from_800_to_2500_nm": 19}, "ground_state": {"method": "r²SCAN", "program": "dft", "energy_above_hull_meV_per_atom": 114, "magnetic_order": "none"}, "notes_on_the_results": {"notes": ["The free electrons' plasma energy is 4.17 eV (5.0 along a, 3.4 along b and 3.9 along c). The plasmon is given for light polarised along a, where the crystal conducts best. That polarisation's ε₁ first rises through zero at 1.29 eV, but with an ε₂ of 12 that is too damped to count as a plasmon. The lowest zero that is sharp, or has little loss, is the plasmon at 15.12 eV.", "Up to 8 eV, the mean ε₂ of the transitions between bands has a local peak of 21 at 2.0 eV. For light polarised along a, the ε₂ of the transitions between bands is already over 1 at 0.3 eV, the lowest energy that is looked at, so no onset is given. A clear window, in which it stays under 1 just above the plasmon, is looked for only where the plasmon lies under 5 eV.", "At 633 nm, depending on the polarisation, it reflects 51% along a, 55% along b and 47% along c, a contrast of 8 points.", "Between 0.5 and 5 eV, a small sphere of it in water absorbs with its most prominent peak at 1.32 eV, where its cross-section for each volume is 8.4 μm² per μm³ and ε is −2.8 + 13i for the polarisation that absorbs most. By 5 eV that cross-section has risen further, to 61. The sphere's plasmon needs ε₁ near −3.5 and a small ε₂.", "From 2.30 eV to 3.92 eV, ε₁ is negative for one polarisation and positive for another, and that is the widest of several such stretches. But to count as hyperbolic it has to be larger in size than ε₂ in both, and no such range is 0.05 eV wide. Within that stretch it comes nearest at 3.52 eV, where ε is 5.7 + 12i along a, 0.30 + 11i along b and −5.9 + 10i along c."]}, "run_times": {"this_property": ["r²SCAN single point with independent-particle optics (8 atoms, 540 k-points, 270-point k-mesh for the optics, 115 bands, k·p interpolation between the k-points): 88 s on 4 vCPUs (Intel Xeon)."]}}